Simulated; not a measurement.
{"formula": "Cu2P2O7", "space_group": "C2/c", "property": "a calculation that gave no result", "of": {"calculation": "magnetocrystalline anisotropy", "settings": {"functional": "r2SCAN", "self-consistent": false}}, "method": {"name": "magnetocrystalline anisotropy, for the crystal as relaxed in r²SCAN", "program": "dft"}, "notes": ["The remaining notes are on the crystal's structure and ground state.", "r²SCAN can choose the wrong magnetic order, or give one to a crystal that really has none."], "caution": "The crystal's structure or ground state is in some doubt; see the notes after the results.", "structure": {"cell": {"a": 7.034, "b": 8.111, "c": 9.225, "beta": 110.72}, "sites": [["Cu", "8f", 0.0244, 0.1867, 0.4915], ["P", "8f", 0.1925, 0.4887, 0.7067], ["O", "4e", 0, 0.5599, 0.25], ["O", "8f", 0.1277, 0.0009, 0.137], ["O", "8f", 0.164, 0.3509, 0.121], ["O", "8f", 0.2229, 0.3432, 0.6134]], "relaxed_in": "r²SCAN", "starting_structure": "a measured one from the Crystallography Open Database"}, "ground_state": {"method": "r²SCAN", "program": "dft", "energy_above_hull_meV_per_atom": 0, "magnetic_order": "antiferromagnetic"}, "notes_on_the_results": {"notes": ["The anisotropy is not settled, since second variation couldn't be solved, and self-consistent runs alone aren't made for an order of so low a symmetry. The finest k-mesh has 24 points, with a smearing of 0.05 eV.", "The remaining notes are on the crystal's structure and ground state.", "Without a U, the gap in r²SCAN of a compound with moments on an open d shell can be several times too narrow."]}, "run_times": {"this_calculation": ["r²SCAN single point with force-theorem magnetic anisotropy, stopped by an error (44 atoms, 24 k-points, spin-polarised): 66 s on 16 vCPUs (AMD EPYC).", "r²SCAN single point (44 atoms, 24 k-points, spin-polarised): 27 s on 16 vCPUs (AMD EPYC).", "pymatgen, Ewald sums of magnetic dipoles: 1 s on 4 vCPUs (AMD EPYC).", "Together these used 25 vCPU-minutes."]}}